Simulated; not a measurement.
{"fragment": "Ni(cyclo[C(CHCH3)CHCHCHCH])(EtCp)", "formula": "NiC14H17", "abbreviations": {"EtCp": "ethylcyclopentadienyl, C7H9"}, "face": "Ni(111)", "about": "Part of a network of reactions for the thermal atomic layer deposition of Ni on itself. The slab was cut from the crystal at rev-vdW-DF2's lattice (a = 3.497 Å), and is 6.1 Å thick, with its lowest 50% of atoms held. It's a magnet in rev-vdW-DF2, with up to 0.7 μB on an atom, and the learned potentials that proposed its structures take no spin. In rev-vdW-DF2's tests of this slab with Cl, CO and an adatom, a finer k-mesh than the energies' moved an energy of adsorption by up to 0.01 eV (0.8%), a wider cell (where the site was the same) by 0.007 eV (0.4%), and more held layers by 0.01 eV (0.6%), where the percentages are of those energies' mean size. r²SCAN+rVV10 makes the clean slab a stronger magnet than rev-vdW-DF2 does (0.81 μB an atom against 0.65), and can stand apart on it: counted from CH₄ and H₂, it puts a C atom 0.48 eV higher, against at most 0.13 on the pure metals without spin.", "method": "Plane-wave PAW DFT. rev-vdW-DF2 made the structures and vibrations, from starts that learned potentials proposed, and r²SCAN+rVV10, optB88-vdW and RPBE are single points on those structures. optB88-vdW is close kin to rev-vdW-DF2, so their agreement shows little, and RPBE has no dispersion, so it binds large fragments too weakly. A star marks what is adsorbed. Each fragment is alone in its cell on a clean face, where a film that grows is crowded and rough. Energies are electronic, with no zero-point energy unless they say so. The slab is Ni100, with its lowest 50 atoms held, in a cell of 1.32 nm² by 25 Å, with a dipole correction. Its k-mesh is 2×2 shifted for structures and 2×2 shifted for energies, which are extrapolated from a Gaussian smearing of 0.2 eV. Each energy had a search for lower electronic states. rev-vdW-DF2's also tested for a magnet, and the other methods have spin only where it found one. Free molecules and solids were relaxed in rev-vdW-DF2 too, in cells and meshes of their own, and each method has one cutoff for them and the slab. Atoms count as bonded within 1.22 times the sum of their covalent radii plus 0.1 Å, and hollows of different stacking aren't told apart. Wavenumbers are with the slab held still, so by the reduced mass the stretch of a bond to one of its atoms is too low, by up to about half where that atom is much the lighter.", "search": "The learned potential PET-MAD relaxed 112 starts, which were made by docking it at random sites. It then tried 96 changes to the lowest. Another learned potential relaxed 144 more starts. DFT relaxed 5 of the proposed structures. Its state came from none of those searches' starts, but from a second search or a saddle's descent.", "known_errors": ["Against 9 binding energies of H, O and small molecules on Ru, Rh and Ir, derived from measurements, the mean absolute error was 0.33 eV (29% of the mean size) in rev-vdW-DF2, 0.49 (43%) in r²SCAN+rVV10, 0.33 (29%) in optB88-vdW and 0.29 (25%) in RPBE. In rev-vdW-DF2, all of them were too strong. RPBE's error is mostly that of NH₃ and two alkanes, which it binds too weakly or not at all. In rev-vdW-DF2, 7 differences between them of over 0.2 eV (0.61 on average) were 25% off, and 100% had the right sign. So rev-vdW-DF2 missed our pass mark (0.2 eV and 25%, with differences under 50% off and 85% right in sign). Trends between faces are barely tested. No measured case had a halogen, a precursor or a large ligand, or was on Mo or a compound.", "In all 26 whole reactions that were checked against tabulated enthalpies (of metal halides, carbonyls and RuO₄), all four methods put the way from the gaseous precursor to the film too far uphill, by a mean 1.6 to 1.9 eV a molecule (47% to 57% of the mean size). Their spread doesn't show this error, and how it's shared among the steps is unknown.", "A random 75 early fragments were searched again, about three times as hard and from another seed. In rev-vdW-DF2 that found a state over 0.1 eV lower (3% of a mean formation energy) in 6 of them, by at most 0.8 eV. The larger ones among them had had about 50 to 65 starts on PET-MAD, where later ones have 112."], "first_starts_that_became_something_else_on_PET-MAD": {"Ni(cyclo[C(CH2CH3)CHCCHCH])(cyclo[C(CHCH3)CHCHCHCH])* + H*": 5, "Ni(cyclo[C(CHCH3)CCHCHCH])(EtCp)* + H*": 3, "Ni(cyclo[C(CH2CH3)CCHCHCH])(cyclo[C(CHCH3)CHCHCHCH])* + H*": 3, "Ni([CH3][CH]1[C]23[CH][CH][C]12[CH]3)(EtCp)* + H*": 1, "others": 1}, "formation_energy_eV": {"reaction": "Ni(solid) + 14 CH4(g) → Ni(cyclo[C(CHCH3)CHCHCHCH])(EtCp)* + 19.5 H2(g)", "rev-vdW-DF2": 11.89, "r²SCAN+rVV10": 13.44, "optB88-vdW": 12.04, "RPBE": 17.44, "range": "5.55 eV, 41% of their mean size (1.55 eV without RPBE)", "signs": "agree"}, "in_rev-vdW-DF2": {"bonded": "Ni to 4 Ni; C to 1 Ni (×10)", "bonds_to_the_slab_Å": {"Ni1–Ni(s)": [2.3, 2.32, 2.5, 2.75], "C9–Ni(s)": [1.97], "C10–Ni(s)": [2.09], "C12–Ni(s)": [2.07], "C14–Ni(s)": [2.01], "C16–Ni(s)": [2.16], "C22–Ni(s)": [2.07], "C25–Ni(s)": [1.98], "C27–Ni(s)": [2.06], "C29–Ni(s)": [2.11], "C31–Ni(s)": [1.99]}, "own_bonds_Å": {"C2–C6": 1.54, "C6–C9": 1.51, "C9–C10": 1.47, "Ni1–C12": 2.07, "C10–C12": 1.47, "Ni1–H13": 1.77, "C12–H13": 1.15, "C12–C14": 1.49, "C9–C16": 1.47, "C14–C16": 1.44, "Ni1–C22": 2.07, "C18–C22": 1.52, "Ni1–H23": 1.73, "C22–H23": 1.16, "C22–C24": 1.46, "C24–C25": 1.47, "C25–C27": 1.47, "C27–C29": 1.44, "C24–C31": 1.46, "C29–C31": 1.47}, "bader_charge_e": -0.77, "bader_charges_e": {"Ni1": 0.25, "C2": 0.03, "C6": 0.06, "C9": -0.08, "C10": -0.14, "C12": -0.21, "C14": -0.11, "C16": -0.15, "C18": 0.02, "C22": -0.18, "C24": -0.08, "C25": -0.12, "C27": -0.12, "C29": -0.12, "C31": -0.12}, "work_function_eV": {"clean": 5.34, "with_it": 3.88}, "d_band_centre_of_the_bonded_atoms_when_clean_eV": -1.46, "moment_of_the_cell_μB": {"clean": 64.57, "with_it": 61.42}, "largest_move_of_a_slab_atom_Å": 0.25, "wavenumbers_cm-1": "59 69 76 95 102 109 114 146 159 182 194 196 209 210 222 238 275 281 286 301 356 368 390 408 440 549 570 582 602 608 669 725 728 731 737 745 761 776 791 805 843 850 852 872 910 916 935 956 963 974 995 1007 1015 1023 1025 1038 1091 1126 1148 1155 1190 1206 1222 1236 1261 1271 1281 1295 1298 1314 1339 1348 1354 1379 1407 1412 1424 1442 1449 2297 2468 2881 2904 2932 2936 2938 3002 3003 3007 3019 3042 3046 3068 3076 3077 3086", "poses_and_their_eV_above_it_on_the_structures_mesh": [["Ni to 4 Ni; C to 1 Ni (×10)", 0.0], ["Ni to 4 Ni; C to 1 Ni (×11)", 0.09], ["Ni to 3 Ni; C to 1 Ni (×9)", 0.1], ["Ni to 3 Ni; C to 1 Ni (×8); C to 2 Ni", 0.22], ["Ni to 3 Ni; C to 1 Ni (×8); C to 2 Ni", 0.39]], "structure_Å": "Ni1 0.00 0.00 1.82; C2 -3.88 -3.71 4.36; H3 -4.70 -4.15 4.95; H4 -3.77 -2.65 4.67; H5 -2.95 -4.23 4.63; C6 -4.16 -3.82 2.86; H7 -5.11 -3.31 2.61; H8 -4.31 -4.88 2.57; C9 -3.05 -3.22 2.02; C10 -2.79 -1.78 2.03; H11 -3.52 -1.07 2.43; C12 -1.34 -1.54 2.15; H13 -1.05 -0.81 2.99; C14 -0.70 -2.87 2.09; H15 0.29 -3.07 2.52; C16 -1.73 -3.87 1.97; H17 -1.59 -4.91 2.30; C18 1.86 2.22 2.98; H19 0.86 2.67 3.02; H20 2.51 2.92 2.43; H21 2.25 2.14 4.01; C22 1.82 0.86 2.30; H23 1.25 0.13 3.01; C24 3.10 0.21 2.02; C25 3.29 -1.25 1.99; H26 2.57 -1.91 2.47; C27 4.73 -1.51 2.05; H28 5.14 -2.44 2.46; C29 5.42 -0.25 2.05; H30 6.43 -0.09 2.44; C31 4.42 0.83 2.03; H32 4.62 1.80 2.48; Ni(s) -0.80 1.05 -0.07; Ni(s) 0.51 -1.23 -0.09; Ni(s) 1.67 0.97 0.24; Ni(s) -1.96 -1.10 0.23; Ni(s) -3.25 -3.32 0.07; Ni(s) -0.71 -3.36 0.14; Ni(s) 2.95 -1.22 0.04; Ni(s) 5.46 -1.17 0.15; Ni(s) 4.20 1.03 0.06"}, "doubts": ["Some of these results are doubtful; see the notes after them."], "notes_on_the_results": {"doubts": ["It changes the cell's moment by -3.1 μB in rev-vdW-DF2, but by -0.6 in r²SCAN+rVV10, so their magnetic states may differ.", "It has a ring that lies on the slab, and holds its Ni by only one carbon, so it's well on the way to splitting."]}, "run_times": ["a search for a fragment's poses with the learned potential PET-MAD (132 atoms): 1,919 s on 16 vCPUs (AMD EPYC).", "relaxations with a learned potential, and not DFT (132 atoms): 51 s on one shared H100.", "rev-vdW-DF2 relaxation of a slab, 6 runs (100 to 132 atoms): 535 to 1,279 s each on 16 vCPUs (AMD EPYC, Intel Xeon).", "rev-vdW-DF2 single point on a slab, with a search for lower electronic states, 4 runs (100 to 132 atoms): 285 to 577 s each on 16 vCPUs (AMD EPYC, Intel Xeon).", "r²SCAN+rVV10 single point on a slab, with a search for lower electronic states, 2 runs (100 to 132 atoms): 732 to 999 s each on 16 vCPUs (AMD EPYC, Intel Xeon).", "optB88-vdW single point on a slab, with a search for lower electronic states, 2 runs (100 to 132 atoms): 526 to 692 s each on 16 vCPUs (Intel Xeon).", "RPBE single point on a slab, with a search for lower electronic states, 2 runs (100 to 132 atoms): 349 to 389 s each on 16 vCPUs (AMD EPYC, Intel Xeon).", "rev-vdW-DF2 force constants of an adsorbate by finite differences in the DFT code, 6 runs (132 atoms): 1,538 to 2,208 s each on 16 vCPUs (AMD EPYC, Intel Xeon)."]}